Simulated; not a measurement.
{"formula": "C14H15NO4", "space_group": "P-1", "property": "relaxed structure and formation energy", "method": {"name": "r²SCAN+rVV10", "program": "dft", "known_error": "On molecular and organic crystals with hydrogen in our tests, none with a Hubbard U, it put 14 formation energies 0.1 eV per atom below their measured enthalpies, and made volumes 5% too small, on average. Its competing phases and elements may have used any of our builds. Put on one zero, their energies agreed within 0.13 meV per atom in nine of ten, but about one magnetic run in fifty ended in another state."}, "notes": ["The hull is built from a list of measured and predicted phases of these elements, in the same method. Most of those were relaxed by a learned potential and then loosely by DFT, which in a few left the potential's cell as it was.", "The formation energy leaves out zero-point energy, which matters with so much hydrogen.", "The cohesive energy is relative to free atoms, and not to free molecules.", "An organic compound can lie far above the hull and still keep, since its bonds change only over high barriers.", "The groups are judged by their atoms' distances, and leave out bonds to metals.", "A label such as C1 counts that element's sites, in the structure's order.", "The formation energy is relative to graphite, H₂ molecules, O₂ molecules and N₂ molecules.", "Our list of phases has no other structure of this formula, so none was compared.", "In a crystal of molecules, the gap in r²SCAN+rVV10 was typically 35 to 45% narrower than by G₀W₀ in our tests."], "values": {"formation_energy_eV_per_atom": -0.306, "energy_above_hull_meV_per_atom": 153, "cohesive_energy_eV_per_atom": 4.99, "band_gap_eV": 2.26, "gap_is_direct": false, "least_direct_gap_eV": 2.38, "density_g_per_cm3": 1.53, "volume_Å3_per_atom": 8.36, "magnetic_order": "none", "covalent_groups_of_non_metals_per_formula_unit": {"C14H15NO4": 1}, "dimensions_of_bonding": 0, "is_polar": false, "nearest_neighbours_Å": {"H–O": 0.98, "C–H": 1.08, "C–O": 1.22, "C–C": 1.37, "C–N": 1.39}, "neighbours": {"C1 and C11": "1 O at 1.34 to 1.35 Å and 2 C at 1.37 to 1.41 Å", "C2 and C7": "1 H at 1.08 Å and 2 C at 1.38 to 1.41 Å (C–C–C 121 to 122°)", "C3, C6, C8, C13 and C14": "2 H at 1.09 to 1.10 Å (106 to 108° apart) and 2 C at 1.52 to 1.53 Å (C–C–C 110 to 112°)", "C4 and C12": "1 O at 1.22 to 1.23 Å, 1 N at 1.39 to 1.41 Å and 1 C at 1.45 to 1.48 Å", "C5 and C9": "3 C at 1.37 to 1.48 Å", "C10": "1 H at 1.10 Å, 1 N at 1.46 Å and 2 C at 1.53 Å", "H1, H2, H3, H4, H5, H7, H8, H9, H10, H11, H12, H13 and H15": "1 C at 1.08 to 1.10 Å", "H6": "1 O at 0.98 Å, facing 1 O at 2.08 Å (O–H···O 138°)", "H14": "1 O at 0.98 Å, facing 1 O at 1.82 Å (O–H···O 158°)", "O1 and O3": "1 C at 1.22 to 1.23 Å", "O2 and O4": "1 H at 0.98 Å and 1 C at 1.34 to 1.35 Å", "N": "3 C (1 at 1.39, 1 at 1.41 and 1 at 1.46 Å)"}, "lowest_mixture_of_other_formulas": [{"formula": "C", "share_of_atoms": 0.382}, {"formula": "H2O", "space_group": "R-3", "share_of_atoms": 0.265, "formation_energy_eV_per_atom": -1.067, "structure_is_from": "the Materials Project"}, {"formula": "NH3·H2O", "space_group": "Pbca", "share_of_atoms": 0.206, "formation_energy_eV_per_atom": -0.675}, {"formula": "CH4", "space_group": "I-43m", "share_of_atoms": 0.147, "formation_energy_eV_per_atom": -0.258, "structure_is_from": "the Materials Project"}], "energy_above_that_mixture_meV_per_atom": 153}, "structure": {"cell": {"a": 4.958, "b": 5.147, "c": 22.817, "alpha": 94.8, "beta": 97.1, "gamma": 98.63}, "sites": [["C", "2i", -0.0036, 0.3563, 0.1319], ["C", "2i", 0.0557, 0.3186, 0.0736], ["C", "2i", 0.0732, 0.9188, 0.3491], ["C", "2i", 0.0986, 0.2251, 0.236], ["C", "2i", 0.122, 0.216, 0.173], ["C", "2i", 0.1454, 0.8923, 0.4151], ["C", "2i", 0.2336, 0.1482, 0.0592], ["C", "2i", 0.2805, 0.1568, 0.4492], ["C", "2i", 0.3021, 0.0424, 0.1594], ["C", "2i", 0.3304, 0.03, 0.3231], ["C", "2i", 0.3606, 0.0033, 0.1016], ["C", "2i", 0.3968, 0.9388, 0.2154], ["C", "2i", 0.4632, 0.7328, 0.577], ["C", "2i", 0.4703, 0.295, 0.3569], ["H", "2i", 0.0397, 0.1887, 0.5666], ["H", "2i", -0.021, 0.7298, 0.3244], ["H", "2i", 0.0418, 0.5756, 0.96], ["H", "2i", 0.0749, 0.945, 0.6566], ["H", "2i", 0.1346, 0.2973, 0.4466], ["H", "2i", 0.1962, 0.4722, 0.8115], ["H", "2i", 0.2804, 0.1226, 0.0141], ["H", "2i", 0.288, 0.7497, 0.421], ["H", "2i", 0.3118, 0.8665, 0.5709], ["H", "2i", 0.3339, 0.1341, 0.4962], ["H", "2i", 0.3288, 0.4374, 0.3506], ["H", "2i", 0.3445, 0.6324, 0.6621], ["H", "2i", 0.3661, 0.5421, 0.5531], ["H", "2i", 0.3904, 0.2532, 0.8869], ["H", "2i", 0.4747, 0.8883, 0.3252], ["O", "2i", 0.0444, 0.644, 0.7376], ["O", "2i", 0.1751, 0.4751, 0.8536], ["O", "2i", 0.4459, 0.2186, 0.7756], ["O", "2i", 0.4719, 0.157, 0.9178], ["N", "2i", 0.2683, 0.058, 0.2598]], "relaxed_in": "r²SCAN+rVV10", "before_relaxation": {"source": "a measured one from the Crystallography Open Database", "space_group": "P-1", "cell": {"a": 5.091, "b": 5.207, "c": 23.005, "alpha": 93.83, "beta": 94.86, "gamma": 98.1}, "sites": [["C", "2i", 0.0084, 0.3613, 0.1318], ["C", "2i", 0.064, 0.3166, 0.0737], ["C", "2i", 0.0918, 0.9366, 0.3493], ["C", "2i", 0.1163, 0.2434, 0.2362], ["C", "2i", 0.1351, 0.23, 0.1728], ["C", "2i", 0.1574, 0.908, 0.4144], ["C", "2i", 0.2374, 0.1471, 0.0592], ["C", "2i", 0.2841, 0.1659, 0.4468], ["C", "2i", 0.3109, 0.057, 0.159], ["C", "2i", 0.3423, 0.0487, 0.322], ["C", "2i", 0.367, 0.0118, 0.1016], ["C", "2i", 0.409, 0.9586, 0.2146], ["C", "2i", 0.4659, 0.7239, 0.5806], ["C", "2i", 0.473, 0.3073, 0.3542], ["H", "2i", 0.006, 0.159, 0.5687], ["H", "2i", 0.012, 0.766, 0.3277], ["H", "2i", 0.032, 0.591, 0.9567], ["H", "2i", 0.041, 0.945, 0.6557], ["H", "2i", 0.153, 0.296, 0.4459], ["H", "2i", 0.179, 0.463, 0.8147], ["H", "2i", 0.283, 0.119, 0.0182], ["H", "2i", 0.285, 0.777, 0.4187], ["H", "2i", 0.329, 0.843, 0.5753], ["H", "2i", 0.335, 0.143, 0.489], ["H", "2i", 0.347, 0.436, 0.3492], ["H", "2i", 0.367, 0.636, 0.6633], ["H", "2i", 0.376, 0.548, 0.5594], ["H", "2i", 0.386, 0.231, 0.8907], ["H", "2i", 0.473, 0.923, 0.3223], ["O", "2i", 0.0207, 0.6247, 0.7368], ["O", "2i", 0.1619, 0.4684, 0.8544], ["O", "2i", 0.4359, 0.1953, 0.7773], ["O", "2i", 0.4673, 0.15, 0.9176], ["N", "2i", 0.2839, 0.0795, 0.2591]]}}, "measured": ["Measured at 173 K: a = 5.091 Å, b = 5.207 Å, c = 23.005 Å, α = 93.83°, β = 94.86° and γ = 98.10° (Kanosue and Ando, Physical chemistry chemical physics : PCCP, 2015; COD 7223025). The relaxed volume is 5.3% smaller. In the measured cell, the relaxed fractional coordinates put every atom but H within 0.15 Å of its measured place, and every H within 0.24 Å. A measured place of H is often rough, above all where it was found with X-rays, which hardly see H and put it too near the atom that it is bonded to."], "notes_on_the_results": {"notes": ["DFT reaches this structure both by itself and after a learned potential has taken the relaxation's first steps. No distortion of lower symmetry was looked for, except any that an order of spins or orbitals brings, so the crystal may be unstable against one.", "Its volume ends 5% smaller than in the measured structure from which it began. The calculation leaves out thermal and zero-point expansion.", "The strongest bonds, judged by their lengths, form separate C₁₄H₁₅O₄N groups, and the shortest contact between those is H–O at 1.82 Å. Between atoms other than H it is O–O at 2.73 Å.", "No moments survive from a start with parallel spins.", "The band gap is indirect, from the zone-boundary point k = (0, 0, 0.5) to the zone-boundary point k = (−0.5, 0.5, 0.5). The least direct gap lies at the zone-boundary point k = (0, 0, 0.5). Here k is in the reciprocal axes of the conventional cell."]}, "run_times": {"relaxation_and_ground_state": ["The learned potential PET-MAD, first guess at the structure, which DFT may not use (68 atoms): 30 s on 4 vCPUs (Intel Xeon).", "r²SCAN+rVV10 single point, 2 runs (68 atoms, 25 k-points, spin-polarised): 13 to 20 s each on 16 vCPUs (AMD EPYC).", "r²SCAN+rVV10 relaxation, 5 runs (68 atoms): from 12 s (25 k-points, 2 steps) to 42 s (16 k-points, 8 steps) on 16 vCPUs, summing to 2.1 min.", "r²SCAN+rVV10 single point with band energies, 2 runs (68 atoms, 25 k-points): 12 s (bands at 28 k-points) and 30 s (bands at 86 k-points) on 16 vCPUs.", "Together these used 56 vCPU-minutes."]}}